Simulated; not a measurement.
{"material": "amorphous B₆₆N₂₆C₈ at 3.087 g/cm³", "nominal_atomic_percent": {"B": 66.0, "C": 8.0, "N": 26.0}, "how_its_cells_were_made": "Learned potentials (NEPs) cooled 6 melts of about 100 atoms (starting temperature 4000 to 4700 K) at 9 to 160 K/ps, at the stated density. Of several coolings of each, the amorphous one of lowest energy was annealed by the learned potential PET-MAD. The amorphous ones were 6 from NEP89. VASP, in r²SCAN+rVV10 without spin, then relaxed each glass's atoms at 0 K. Springs hindered gas molecules from forming while it was hot. The density is an input. So fast a quench leaves far more dangling bonds than a real film has, and the composition may really crystallise or unmix.", "cell": "Number 3 of 6. One cell's values scatter about the glass's.", "atoms_in_the_cell": {"B": 66, "C": 8, "N": 26}, "structure": {"method": "A learned potential's quench, last relaxed in r²SCAN+rVV10 by our DFT code.", "cubic_cell_side_angstrom": 8.579, "positions_angstrom": {"B": [[0.6, 3.0, 3.94], [0.68, 5.96, 0.54], [0.37, 0.77, 7.67], [3.11, 4.45, 4.1], [4.87, 7.28, 0.6], [1.69, 2.11, 4.91], [3.08, 5.68, 1.23], [3.32, 3.23, 0.26], [4.89, 2.09, 3.13], [5.22, 2.41, 7.31], [6.82, 0.69, 6.14], [1.46, 1.08, 1.29], [6.39, 8.49, 2.53], [2.82, 7.64, 6.68], [4.22, 4.87, 6.7], [3.49, 3.57, 2.72], [3.87, 3.8, 5.46], [2.89, 2.39, 6.0], [4.88, 0.54, 4.75], [2.9, 1.47, 0.42], [7.28, 4.24, 7.07], [8.46, 7.89, 0.86], [5.1, 4.84, 8.29], [1.28, 4.75, 6.43], [4.15, 5.63, 4.85], [2.56, 5.71, 7.29], [6.74, 5.19, 4.57], [2.1, 3.71, 5.27], [7.92, 2.02, 1.76], [6.37, 0.55, 0.14], [7.83, 6.51, 2.71], [4.18, 0.69, 1.02], [2.5, 1.05, 3.88], [7.49, 6.12, 5.83], [5.04, 7.68, 6.82], [7.69, 2.72, 5.12], [2.99, 0.98, 2.07], [3.03, 7.32, 4.99], [8.29, 7.17, 6.88], [4.58, 2.21, 5.67], [2.71, 3.97, 6.97], [6.91, 6.5, 7.85], [0.46, 0.45, 5.5], [6.07, 4.55, 3.05], [2.8, 6.02, 3.8], [2.17, 7.68, 8.34], [8.03, 0.22, 4.21], [3.88, 7.91, 2.66], [1.46, 7.74, 5.72], [1.23, 3.64, 1.35], [6.41, 7.01, 4.68], [6.87, 1.42, 4.43], [0.63, 6.22, 5.71], [7.56, 2.58, 7.97], [2.29, 2.34, 7.66], [0.29, 3.83, 7.62], [5.5, 6.07, 2.23], [3.84, 1.46, 6.95], [3.96, 6.44, 6.38], [1.52, 7.38, 2.78], [7.92, 2.09, 3.47], [5.45, 3.64, 6.09], [7.38, 4.51, 0.8], [1.38, 5.07, 4.42], [7.75, 4.93, 3.32], [5.63, 2.74, 1.09]], "C": [[6.89, 4.03, 5.62], [1.51, 6.78, 4.37], [5.4, 5.84, 3.98], [0.38, 2.06, 5.83], [3.53, 8.39, 8.54], [6.6, 5.04, 8.12], [6.94, 5.39, 2.0], [0.65, 2.26, 7.33]], "N": [[5.26, 7.57, 2.08], [5.39, 1.29, 0.98], [4.76, 3.36, 8.55], [1.69, 0.33, 2.69], [4.54, 5.79, 0.85], [0.35, 4.51, 0.53], [3.62, 8.45, 4.17], [2.92, 6.68, 2.46], [8.07, 0.04, 6.73], [6.52, 1.58, 7.44], [0.52, 4.36, 3.48], [3.43, 2.04, 3.03], [5.9, 7.65, 8.14], [1.0, 0.07, 0.23], [3.88, 0.04, 7.15], [7.41, 0.34, 1.3], [5.17, 3.42, 2.55], [5.77, 8.19, 5.62], [2.73, 4.07, 1.43], [2.13, 6.19, 0.11], [7.1, 2.96, 0.84], [0.44, 6.85, 1.88], [0.77, 2.32, 1.44], [7.29, 7.68, 3.53], [8.28, 6.83, 8.33], [5.73, 0.99, 3.55]]}}, "density": {"method": "It's an input.", "g_per_cm3": 3.09}, "pressure": {"method": "The static pressure at that density, in r²SCAN+rVV10 by our DFT code.", "known_error": "It was within 1.5 GPa of VASP's in 19 films. It depends on the quench, and isn't a prediction of a deposited film's stress.", "caution": "Some of these results are doubtful; see the notes after them.", "gpa": 17.9, "notes_on_the_results": {"caution": ["At this density the quenched network is strongly compressed, so the values below aren't those of a film that is free of stress."]}}, "thermal_conductivity": {"method": "Calculated by the harmonic theory of Allen and Feldman, in r²SCAN+rVV10 without spin, by our plane-wave PAW DFT code. That relaxed the cell's atoms again at its volume, to 0.003 eV/Å, and found its force constants by perturbation theory, at 500 eV and the k-point (¼, ¼, ¼). They were interpolated to 4×4×4 wavevectors, with the long-ranged forces of the Born charges. A mode's diffusivity sums its couplings to the others by the heat flux, and we gave that sum's delta function a Gaussian's standard deviation of 2.5 meV, which is four spacings of the lower half of the modes. The modes have Bose–Einstein statistics, and the structure is frozen at every temperature. Anharmonicity, the long free paths of sound waves, any electrons' heat and a film's interfaces are left out.", "known_error": "It failed its check, and can read far too low. For 17 films of silicon nitride, silicon and carbon at room temperature, it gave a median 0.7 of the measured value, and 0.4 to 1.0 for eight in ten. It told them apart no better than one constant does. Hydrogenated silicon came out at a third of the measured value, and a bulk diamond-like carbon at under a tenth. Three carbon films read 0.8 to 1.5 at room temperature, and 0.4 to 0.9 at 100 K.", "cautions": ["Some of these results are doubtful; see the notes after them."], "at_300_k_w_per_m_k": 2.19, "along_x_y_and_z_at_300_k_w_per_m_k": [2.35, 2.27, 1.96], "by_temperature_w_per_m_k": {"100 K": 0.479, "150 K": 0.948, "200 K": 1.42, "250 K": 1.84, "300 K": 2.19, "400 K": 2.7, "500 K": 3.02, "600 K": 3.23}, "notes_on_the_results": {"cautions": ["In this cell, halving or doubling the Gaussian changes the value at 300 K by 13%.", "In this cell, halving or doubling the Gaussian changes the value at 100 K by 41%."]}}, "dielectric_response": {"method": "Perturbation theory in r²SCAN+rVV10 by our DFT code, on a shifted 2×2×2 mesh, with the ions' part from the harmonic modes at Γ. One soft mode can dominate that part in a cell.", "known_error": "These weren't checked against measurements, and defect levels in a quenched cell's gap can inflate them. In 16 cells the electronic constant was a median 7% above that of a method in VASP, and the static one 11%.", "electronic_dielectric_constant": 10.1, "static_dielectric_constant": 14.9, "mean_born_charges_e": {"B": 1.16, "C": -1.86, "N": -2.38}}, "run_times": ["r²SCAN+rVV10 relaxation, perturbation theory with a field and Allen–Feldman sums in our DFT code (100 atoms): 303 s on 16 vCPUs (AMD EPYC)."]}